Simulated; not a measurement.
{"layers_of": "CH3", "formula": "CH3", "series": "Only the coverage changes.", "face": "tetragonal MoSi₂(110)", "about": "Part of a network of reactions for the thermal atomic layer deposition of MoSi2 on itself. The slab was cut from the crystal at rev-vdW-DF2's lattice (a = 3.215, c = 7.867 Å), and is 6.8 Å thick, with its lowest 50% of atoms held and Mo and Si outermost. In rev-vdW-DF2 its surface energy is 8% above that of the lowest face that was tried, (112), at chemical potentials midway between those of the film's equilibria with its two neighbouring solids. In rev-vdW-DF2's tests of this slab with Cl, CO and an adatom, a finer k-mesh than the energies' moved an energy of adsorption by up to 0.005 eV (0.2%), a wider cell (where the site was the same) by 0.007 eV (0.3%), and more held layers by 0.04 eV (2.1%), where the percentages are of those energies' mean size. The film is taken to be this form of the crystal, though it may grow in another, or be amorphous.", "method": "Plane-wave PAW DFT in our DFT code. rev-vdW-DF2 made the structures and vibrations, from starts that learned potentials proposed, and r²SCAN+rVV10, optB88-vdW and RPBE are single points on those structures. optB88-vdW is close kin to rev-vdW-DF2, so their agreement shows little. RPBE has no dispersion, so it binds large fragments too weakly, to the slab and to each other. A star marks what is adsorbed. Energies are electronic, with no zero-point energy unless they say so. PET-MAD ran with D3 dispersion. The slab is Mo28Si56, with its lowest 42 atoms held, in a cell of 1.25 nm² by 25 Å, with a dipole correction. Its k-mesh is 2×2 shifted for structures and 3×3 for energies, which are extrapolated from a Gaussian smearing of 0.2 eV. Each energy had a search for lower electronic states. rev-vdW-DF2's also tested for a magnet, and the other methods have spin only where it found one. Each layer is the lowest that was found with every copy whole and touching the slab, and with no atom of the slab over about 1.8 Å from its site. It has to repeat with the cell, so an order that doesn't fit is missed. Copies may not come within bonding distance, of about 1.25 single bonds, except by metal, Si or B atoms, or as bare P. Nothing here tests a layer against breaking up, or against a compound of the film.", "known_errors": ["Against 9 binding energies of H, O and small molecules on Ru, Rh and Ir, derived from measurements, the mean absolute error was 0.33 eV (29% of the mean size) in rev-vdW-DF2, 0.49 (43%) in r²SCAN+rVV10, 0.33 (29%) in optB88-vdW and 0.29 (25%) in RPBE. In rev-vdW-DF2, all of them were too strong. RPBE's error is mostly that of NH₃ and two alkanes, which it binds too weakly or not at all. In rev-vdW-DF2, 7 differences between them of over 0.2 eV (0.61 on average) were 25% off, and 100% had the right sign. So rev-vdW-DF2 missed our pass mark (0.2 eV and 25%, with differences under 50% off and 85% right in sign). Trends between faces are barely tested. No measured case had a halogen, a precursor or a large ligand, or was on Mo or a compound.", "Against the 7 densest layers seen in vacuum on Ru and Rh, the mean absolute error was 0.10 of a layer (17% of the mean size) in rev-vdW-DF2, 0.14 (23%) in r²SCAN+rVV10, 0.10 (17%) in optB88-vdW and 0.08 (14%) in RPBE. Ours end where one more molecule binds by under 30 kT, partly at assumed temperatures, and Cl's and Br's were 56% and 31% too dense in rev-vdW-DF2, though slow sticking may limit the measured ones. Against 2 measured falls of binding with coverage on Ru, the mean absolute error was 0.18 eV (41% of the mean size) in rev-vdW-DF2, 0.15 (34%) in r²SCAN+rVV10, 0.18 (40%) in optB88-vdW and 0.07 (16%) in RPBE. So rev-vdW-DF2 met our pass mark (20% in the layers, and 0.2 eV and 50% in the falls). No measured case was of a large ligand, or on Mo or a compound.", "For 42 random fragments and faces, a search twice as long from another seed differed by 0.010 eV a copy on average over 216 counts (4% of their mean change with coverage), and 0.24 at worst, where no atom of the slab had moved by over 0.8 Å. Where one had, it was 0.037 eV a copy on average over 69 counts (11% of their mean change with coverage), and 0.23 at worst.", "In 54 random cases with no spin in the narrower cells, VASP's r²SCAN+rVV10 gave the changes in a copy's mean energy with coverage within 0.011 eV of this program's on average (2.4% of their mean size), and 0.05 eV at worst."], "search": "At each count the learned potential PET-MAD began 64 to 128 relaxations, of ordered and random arrangements and of changes to the lowest. Another learned potential also ranked the lowest, with short anneals. DFT relaxed up to 4 of each count, and a lower one may exist.", "reaction": "CH3(g) → CH3*", "how_to_read": "A further copy's energy is the mean for those added since the row before. Structures have z from the clean slab's highest atom, and leave out H. Distances between copies leave out H. Only the last listed copy vibrates, with everything else still, and it needn't be a typical one.", "clean_face_in_rev-vdW-DF2": {"sides_Å": [[12.02, 0.0], [-6.0, 10.42]], "repeats_of_its_smallest_cell": 7, "work_function_eV": 4.45, "highest_atoms_Å": "Si -1.30 7.20 -2.26; Si -4.73 10.17 -2.26; Si 2.13 4.22 -2.26; Si 2.99 8.68 -2.26; Si 5.56 1.24 -2.26; Si 6.42 5.71 -2.26; Si 9.86 2.73 -2.26; Si 0.45 9.17 -2.26; Si 3.02 1.73 -2.26; Si 3.88 6.20 -2.26; Si 10.75 0.25 -2.26; Si 7.31 3.22 -2.26; Si -3.84 7.69 -2.26; Si -0.41 4.71 -2.26; Mo -2.14 9.67 -2.31; Mo 0.43 2.23 -2.31; Mo 1.29 6.70 -2.31; Mo 8.16 0.74 -2.31; Mo 4.72 3.72 -2.31; Mo 5.58 8.19 -2.31; Mo -3.00 5.21 -2.31; Si -0.90 9.43 0.00; Si 1.68 1.99 0.00; Si 2.54 6.45 0.00; Si 9.40 0.50 0.00; Si 5.97 3.48 0.00; Si 6.83 7.94 0.00; Si -1.76 4.97 0.00; Si 0.04 6.94 0.00; Si -3.39 9.92 0.00; Si 3.48 3.96 0.00; Si 4.34 8.43 0.00; Si 6.91 0.99 0.00; Si 7.77 5.45 0.00; Si -0.82 2.48 0.00; Mo -2.57 7.44 -0.11; Mo 0.00 0.00 -0.11; Mo 0.86 4.46 -0.11; Mo 1.72 8.93 -0.11; Mo 4.29 1.49 -0.11; Mo 5.15 5.95 -0.11; Mo 8.59 2.98 -0.11"}, "layers": [{"copies": 1, "per_nm²": 0.8, "each_further_copy_eV": {"rev-vdW-DF2": -2.06, "r²SCAN+rVV10": -1.9, "optB88-vdW": -2.0, "RPBE": -1.48, "range": "0.58 eV, 31% of their mean size (0.16 eV without RPBE)", "signs": "agree"}, "in_rev-vdW-DF2": {"copies_by_their_bonds": {"C to 1 Mo and 1 Si; H to 1 Mo": 1}, "bonds_to_the_slab_Å": {"C–Mo": "2.63", "C–Si": "1.95", "H–Mo": "2.07"}, "mean_bader_charge_e": -0.67, "work_function_eV": 4.28, "largest_move_of_a_slab_atom_Å": 0.25, "the_last_copy's_wavenumbers_cm-1": "195 207 288 479 720 760 1252 1291 1429 2405 2930 3008", "structure_Å": "C 0.32 6.07 1.94"}}, {"copies": 4, "per_nm²": 3.2, "each_further_copy_eV": {"rev-vdW-DF2": -1.99, "r²SCAN+rVV10": -1.76, "optB88-vdW": -1.99, "RPBE": -1.49, "range": "0.50 eV, 28% of their mean size (0.23 eV without RPBE)", "signs": "agree"}, "mean_of_all_copies_eV": {"rev-vdW-DF2": -2.01, "r²SCAN+rVV10": -1.8, "optB88-vdW": -1.99, "RPBE": -1.48}, "in_rev-vdW-DF2": {"copies_by_their_bonds": {"C to 1 Mo": 4}, "bonds_to_the_slab_Å": {"C–Mo": "2.27"}, "to_the_nearest_other_copy_Å": "4.32 to 4.49", "mean_bader_charge_e": -0.38, "work_function_eV": 4.96, "largest_move_of_a_slab_atom_Å": 0.1, "the_last_copy's_wavenumbers_cm-1": "67 93 101 404 611 640 1141 1387 1393 2923 2993 3008", "structure_Å": "C -6.04 10.40 2.26; C -2.68 7.41 2.25; C 5.27 5.96 2.25; C 8.59 2.98 2.26"}}, {"copies": 7, "per_nm²": 5.6, "each_further_copy_eV": {"rev-vdW-DF2": -2.1, "r²SCAN+rVV10": -1.93, "optB88-vdW": -2.07, "RPBE": -1.47, "range": "0.63 eV, 33% of their mean size (0.17 eV without RPBE)", "signs": "agree"}, "mean_of_all_copies_eV": {"rev-vdW-DF2": -2.05, "r²SCAN+rVV10": -1.86, "optB88-vdW": -2.02, "RPBE": -1.48}, "in_rev-vdW-DF2": {"copies_by_their_bonds": {"C to 1 Mo": 5, "C to 1 Mo and 1 Si; H to 1 Mo": 2}, "bonds_to_the_slab_Å": {"C–Mo": "2.27 to 2.60", "C–Si": "1.95", "H–Mo": "2.04 to 2.06"}, "to_the_nearest_other_copy_Å": "3.37 to 4.41", "mean_bader_charge_e": -0.46, "work_function_eV": 4.78, "largest_move_of_a_slab_atom_Å": 0.3, "the_last_copy_is_bonded": "C to 1 Mo and 1 Si; H to 1 Mo", "the_last_copy's_wavenumbers_cm-1": "202 241 298 478 727 773 1256 1302 1440 2384 2946 3029", "structure_Å": "C 1.74 8.84 2.24; C 4.40 1.33 2.24; C 5.90 10.34 2.26; C 8.35 2.90 2.25; C 5.04 5.92 2.24; C 1.34 2.95 1.93; C -2.08 5.92 1.96"}}, {"copies": 9, "per_nm²": 7.2, "each_further_copy_eV": {"rev-vdW-DF2": -1.81, "r²SCAN+rVV10": -1.62, "optB88-vdW": -1.87, "RPBE": -1.09, "range": "0.78 eV, 49% of their mean size (0.25 eV without RPBE)", "signs": "agree"}, "mean_of_all_copies_eV": {"rev-vdW-DF2": -1.99, "r²SCAN+rVV10": -1.81, "optB88-vdW": -1.99, "RPBE": -1.39}, "in_rev-vdW-DF2": {"copies_by_their_bonds": {"C to 1 Mo": 4, "C to 1 Mo and 1 Si; H to 1 Mo": 3, "C to 1 Si": 2}, "bonds_to_the_slab_Å": {"C–Mo": "2.26 to 2.60", "C–Si": "1.91 to 1.96", "H–Mo": "2.03 to 2.05"}, "to_the_nearest_other_copy_Å": "3.19 to 3.33", "mean_bader_charge_e": -0.54, "work_function_eV": 4.59, "largest_move_of_a_slab_atom_Å": 0.77, "the_last_copy_is_bonded": "C to 1 Mo", "the_last_copy's_wavenumbers_cm-1": "144 182 273 402 565 648 1143 1381 1401 2909 2969 3033", "structure_Å": "C -2.73 7.58 2.24; C 4.21 4.69 1.89; C 0.66 7.73 1.93; C 6.95 0.98 2.69; C 0.14 0.25 2.24; C 8.09 4.49 1.93; C 0.60 4.41 2.23; C 4.09 8.26 2.61; C -2.23 11.91 2.21"}}, {"copies": 11, "per_nm²": 8.8, "mean_of_all_copies_eV": {"rev-vdW-DF2": -1.9, "r²SCAN+rVV10": -1.76, "optB88-vdW": -1.88, "RPBE": -1.24}, "in_rev-vdW-DF2": {"copies_by_their_bonds": {"C to 1 Mo and 1 Si; H to 1 Mo": 4, "C to 1 Mo": 4, "C to 1 Si": 2, "C to 1 Mo and 1 Si; H to 1 Mo (×2)": 1}, "bonds_to_the_slab_Å": {"C–Mo": "2.31 to 2.67", "C–Si": "1.91 to 1.99", "H–Mo": "2.00 to 2.13"}, "to_the_nearest_other_copy_Å": "3.09 to 3.39", "mean_bader_charge_e": -0.56, "work_function_eV": 4.2, "largest_move_of_a_slab_atom_Å": 1.2, "the_last_copy_is_bonded": "C to 1 Mo and 1 Si; H to 1 Mo", "the_last_copy's_wavenumbers_cm-1": "249 286 355 447 703 811 1249 1326 1460 2397 2983 3044", "structure_Å": "C 7.55 1.73 1.89; C 1.85 1.91 2.83; C 7.57 5.25 2.74; C 4.67 7.67 1.84; C 0.64 4.86 2.25; C 1.69 8.77 2.23; C 11.12 0.45 2.15; C -1.87 7.13 2.21; C -4.48 8.67 1.28; C 4.04 4.51 1.86; C -1.43 10.42 1.78"}}, {"copies": 12, "per_nm²": 9.6, "mean_of_all_copies_eV": {"rev-vdW-DF2": -1.83, "r²SCAN+rVV10": -1.69, "optB88-vdW": -1.81, "RPBE": -1.15}, "in_rev-vdW-DF2": {"copies_by_their_bonds": {"C to 1 Mo": 5, "C to 1 Mo and 1 Si; H to 1 Mo": 4, "C to 1 Si": 2, "C to 1 Mo and 1 Si; H to 1 Mo (×2)": 1}, "bonds_to_the_slab_Å": {"C–Mo": "2.31 to 2.64", "C–Si": "1.91 to 1.99", "H–Mo": "2.02 to 2.08"}, "to_the_nearest_other_copy_Å": "3.05 to 3.28", "mean_bader_charge_e": -0.55, "work_function_eV": 4.25, "largest_move_of_a_slab_atom_Å": 1.25, "the_last_copy_is_bonded": "C to 1 Si", "the_last_copy's_wavenumbers_cm-1": "198 220 248 512 722 742 1221 1394 1402 2952 3024 3035", "structure_Å": "C 4.07 4.49 1.85; C -4.45 8.65 1.25; C 9.85 3.24 2.06; C 7.26 1.64 1.83; C -1.79 7.17 2.19; C 1.70 8.83 2.22; C 7.48 5.39 2.77; C 4.65 7.63 1.81; C 0.80 5.00 2.20; C 11.23 0.26 2.20; C -1.50 10.40 1.76; C 1.85 1.96 2.83"}}, {"copies": 13, "per_nm²": 10.4, "mean_of_all_copies_eV": {"rev-vdW-DF2": -1.71, "r²SCAN+rVV10": -1.57, "optB88-vdW": -1.68, "RPBE": -1.01}, "in_rev-vdW-DF2": {"copies_by_their_bonds": {"C to 1 Mo": 6, "C to 1 Mo and 1 Si": 2, "C to 1 Si": 2, "C to 1 Mo and 1 Si; H to 1 Mo": 2, "C to 1 Mo and 1 Si; H to 1 Mo (×2)": 1}, "bonds_to_the_slab_Å": {"C–Mo": "2.30 to 2.61", "C–Si": "1.91 to 2.16", "H–Mo": "2.01 to 2.03"}, "to_the_nearest_other_copy_Å": "2.71 to 3.10", "mean_bader_charge_e": -0.5, "work_function_eV": 4.12, "largest_move_of_a_slab_atom_Å": 1.34, "the_last_copy_is_bonded": "C to 1 Mo and 1 Si; H to 1 Mo", "the_last_copy's_wavenumbers_cm-1": "303 349 388 483 721 755 1254 1357 1466 2589 3033 3085", "structure_Å": "C 7.62 0.09 1.87; C 1.84 1.97 2.87; C 7.43 5.46 2.74; C 8.98 2.89 2.21; C 4.79 7.70 1.80; C 0.51 4.70 2.25; C 1.64 7.81 2.07; C 11.36 0.31 2.22; C -2.01 6.97 2.17; C -4.44 8.66 1.15; C 5.28 2.39 2.10; C 3.96 4.89 1.88; C -1.55 10.06 1.80"}}, {"copies": 14, "per_nm²": 11.2, "mean_of_all_copies_eV": {"rev-vdW-DF2": -1.56, "r²SCAN+rVV10": -1.42, "optB88-vdW": -1.54, "RPBE": -0.84}, "in_rev-vdW-DF2": {"copies_by_their_bonds": {"C to 1 Mo": 5, "C to 1 Mo and 1 Si; H to 1 Mo": 4, "C to 1 Si": 3, "C to 1 Mo and 1 Si": 1, "C to 2 Mo and 1 Si; H to 1 Mo (×2)": 1}, "bonds_to_the_slab_Å": {"C–Mo": "2.29 to 2.70", "C–Si": "1.91 to 2.13", "H–Mo": "1.95 to 2.02"}, "to_the_nearest_other_copy_Å": "2.63 to 3.25", "mean_bader_charge_e": -0.55, "work_function_eV": 3.96, "largest_move_of_a_slab_atom_Å": 1.41, "the_last_copy_is_bonded": "C to 1 Mo and 1 Si; H to 1 Mo", "the_last_copy's_wavenumbers_cm-1": "302 370 412 484 656 859 1287 1326 1489 2699 3059 3118", "structure_Å": "C -1.26 2.92 2.74; C 7.18 6.17 3.13; C 7.81 0.35 1.65; C 5.23 2.35 2.05; C -1.97 6.95 2.19; C 5.37 10.45 2.27; C 3.95 4.87 1.88; C -1.49 10.06 1.77; C 0.87 4.86 2.28; C 4.70 7.63 1.75; C 1.99 1.84 2.87; C -4.38 8.74 1.11; C 1.32 8.06 2.17; C 8.01 3.87 2.16"}}, {"copies": 15, "per_nm²": 12.0, "mean_of_all_copies_eV": {"rev-vdW-DF2": -1.36, "r²SCAN+rVV10": -1.22, "optB88-vdW": -1.32, "RPBE": -0.62}, "in_rev-vdW-DF2": {"copies_by_their_bonds": {"C to 1 Mo": 5, "C to 1 Mo and 1 Si; H to 1 Mo": 4, "C to 1 Si": 3, "C to 1 Mo and 1 Si": 2, "C to 1 Mo and 1 Si; H to 1 Mo (×2)": 1}, "bonds_to_the_slab_Å": {"C–Mo": "2.28 to 2.56", "C–Si": "1.86 to 2.33", "H–Mo": "1.87 to 2.08"}, "to_the_nearest_other_copy_Å": "2.76 to 3.00", "mean_bader_charge_e": -0.53, "work_function_eV": 4.01, "largest_move_of_a_slab_atom_Å": 1.43, "the_last_copy_is_bonded": "C to 1 Si", "the_last_copy's_wavenumbers_cm-1": "277 307 348 476 729 759 1240 1406 1422 2964 3029 3042", "structure_Å": "C 8.39 3.00 2.22; C 4.87 7.67 1.68; C -2.01 7.12 2.19; C -4.35 8.49 0.99; C 3.98 5.06 1.82; C 5.27 2.62 1.89; C -0.87 2.92 2.80; C 0.75 0.14 2.59; C -1.73 10.15 1.72; C 0.52 5.34 1.99; C 10.04 0.12 1.82; C 1.80 8.00 2.32; C 7.23 0.24 1.69; C 2.26 2.48 3.01; C 7.35 5.64 2.76"}}, {"copies": 16, "per_nm²": 12.8, "mean_of_all_copies_eV": {"rev-vdW-DF2": -1.17, "r²SCAN+rVV10": -1.03, "optB88-vdW": -1.14, "RPBE": -0.43}, "in_rev-vdW-DF2": {"copies_by_their_bonds": {"C to 1 Mo": 6, "C to 1 Si": 4, "C to 1 Mo and 1 Si; H to 1 Mo": 3, "C to 2 Mo and 1 Si; H to 1 Mo (×2)": 2, "C to 1 Mo and 1 Si; H to 1 Si": 1}, "bonds_to_the_slab_Å": {"C–Mo": "2.26 to 2.57", "C–Si": "1.87 to 2.11", "H–Mo": "1.91 to 1.99", "H–Si": "1.84"}, "to_the_nearest_other_copy_Å": "2.48 to 2.91", "mean_bader_charge_e": -0.55, "work_function_eV": 3.92, "largest_move_of_a_slab_atom_Å": 1.49, "the_last_copy_is_bonded": "C to 1 Mo and 1 Si; H to 1 Mo", "the_last_copy's_wavenumbers_cm-1": "258 368 412 506 693 868 1259 1357 1548 2500 3067 3129", "structure_Å": "C 4.94 1.31 2.28; C 10.23 1.51 1.01; C 0.25 7.36 2.60; C 8.21 2.96 2.25; C -2.15 8.95 1.78; C 2.17 5.43 1.66; C 0.25 0.24 2.49; C 4.81 3.67 1.11; C 4.64 6.21 2.63; C 2.16 2.26 2.94; C 7.39 8.14 2.89; C 6.86 5.45 1.84; C -2.25 5.92 1.86; C -0.34 3.87 2.22; C 3.86 8.87 2.87; C 7.43 -0.08 1.71"}}], "denser_layers": "The search stopped once further copies bound over 3.5 eV more weakly than a lone one on PET-MAD. Beyond 13 in the cell further copies are unbound against CH3(g) in every method, so those rows are forced packings. A real layer may saturate well before that, or take up more by rebuilding the face further.", "unevenness": "In rev-vdW-DF2 these counts lie above patches of a thinner and a denser layer: 4 (0.16 eV a cell). Either the copies gather into islands, or the denser layer rebuilds the face, or the cell or the search missed a lower arrangement.", "lower_structures": ["In rev-vdW-DF2, with 16 in the cell, a start in which two copies came within bonding distance ended 2.38 eV a cell lower, so that layer is at best metastable."], "whether_the_methods_agree_on_further_copies": {"margin_eV": 0.05, "on_each_member's_sign": {"agree": 4, "disagree": 0}, "on_each_pair's_order": {"agree": 3, "disagree": 0, "too_close_to_tell": 3}}, "doubts": ["Some of these results are doubtful; see the notes after them."], "notes_on_the_results": {"doubts": ["With 11, 12, 13, 14, 15, 16 in the cell, atoms of the slab move by up to 1.5 Å, which the listed structures don't show. So those energies include a lifting of atoms or a rebuilding of the face, which wasn't searched for itself. They can lie several eV a cell above the lowest, so no further copy's energy is listed between such a row and the next."]}, "run_times": ["a search for a fragment's layers with the learned potential PET-MAD (156 atoms): 6,703 s on 16 vCPUs (Intel Xeon).", "anneals by molecular dynamics, and relaxations with a learned potential, and not DFT, 10 runs (88 to 148 atoms): 109 to 140 s each on one shared H100.", "relaxations with a learned potential, and not DFT, 10 runs (88 to 148 atoms): 1 to 3 s each on one shared H100.", "rev-vdW-DF2 relaxation of a slab in our DFT code, 41 runs (84 to 148 atoms): 23 to 701 s each on 16 vCPUs (AMD EPYC, Intel Xeon).", "rev-vdW-DF2 single point on a slab in our DFT code, with a search for lower electronic states, 12 runs (84 to 148 atoms): 23 to 960 s each on 16 vCPUs (AMD EPYC, Intel Xeon).", "r²SCAN+rVV10 single point on a slab in our DFT code, with a search for lower electronic states, 11 runs (84 to 148 atoms): 89 to 959 s each on 16 vCPUs (AMD EPYC, Intel Xeon).", "optB88-vdW single point on a slab in our DFT code, with a search for lower electronic states, 11 runs (84 to 148 atoms): 34 to 171 s each on 16 vCPUs (AMD EPYC, Intel Xeon).", "RPBE single point on a slab in our DFT code, with a search for lower electronic states, 11 runs (84 to 148 atoms): 36 to 80 s each on 16 vCPUs (AMD EPYC, Intel Xeon).", "rev-vdW-DF2 force constants of an adsorbate by finite differences in our DFT code, 10 runs (88 to 148 atoms): 358 to 1,023 s each on 16 vCPUs (AMD EPYC, Intel Xeon)."]}